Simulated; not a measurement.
{"formula": "Mg8RhIn2", "space_group": "Immm", "property": "Bader charges", "method": {"name": "r²SCAN, with Bader's analysis of the density", "program": "our DFT code", "known_error": "In our tests on over 100 crystals, our DFT code's and VASP's mean charges of an element differed by 0.01 e in the median, and by about 0.3 e at most, in perchlorates, where our DFT code's match a calculation with all the electrons."}, "notes": ["A Bader charge is not an oxidation state: in a salt it's usually smaller, and in an alloy it also counts how the atoms share the space.", "Our own script averages the atoms' charges, and gives any maximum of the density on a bond between two like atoms of a non-metal or metalloid to those atoms.", "Electrons between the atoms, as in an electride, count as an atom's unless the density has a maximum there."], "structure": {"cell": {"a": 4.769, "b": 6.812, "c": 14.285}, "sites": [["Mg", "4g", 0, 0.2312, 0], ["Mg", "4i", 0, 0, 0.1775], ["Mg", "8l", 0, 0.2402, 0.3668], ["Rh", "2b", 0, 0.5, 0.5], ["In", "4j", 0.5, 0, 0.319]], "relaxed_in": "r²SCAN", "starting_structure": "a calculated one from the Alexandria database"}, "values": {"mean_charges_e": {"Mg": 1.41, "Rh": -5.3, "In": -2.99}, "mean_basin_volumes_Å3": {"Mg": 8.2, "Rh": 61.2, "In": 52.8}}, "ground_state": {"method": "r²SCAN", "program": "our DFT code", "energy_above_hull_meV_per_atom": 19, "magnetic_order": "none"}, "notes_on_the_results": {"notes": ["The remaining notes are on the crystal's structure and ground state.", "The crystal's relaxation began in space group C2/m with 11 atoms in the primitive cell, and ended within 0.03 Å of the higher symmetry of space group Immm."]}, "run_times": {"this_property": ["Our DFT code, r²SCAN single point with Bader charges (11 atoms, 432 k-points): 16 s on 16 vCPUs (Intel Xeon)."]}}